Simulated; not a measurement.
{"formula": "LaCu3Co4O12", "space_group": "Im-3", "property": "refractive index and optical absorption", "method": {"name": "r²SCAN+U by independent particles, moved to HSE06's gap, without excitons, local fields, phonons or spin–orbit coupling", "program": "dft"}, "notes": ["The onsets share the error of HSE06's gap. In our tests on eight compounds of Cr, Fe, Co or Ni without moments, HSE06's gap was always wider than the measured one, by 0.5 to 2.3 eV, about as much as it lay above plain r²SCAN's.", "The remaining notes are on the crystal's structure and ground state.", "r²SCAN binds monovalent Cu in oxides too weakly against divalent Cu and the metal, by about 0.1 eV for each Cu atom in our test against measurement. So it makes Cu₂O unstable against CuO and Cu, though the real one is stable.", "In a compound of low-spin Fe, Co or Ni without moments, the gap in r²SCAN+U can be too wide as well as too narrow."], "caution": "Some of these results are doubtful; see the notes after them.", "structure": {"cell": {"a": 7.153}, "sites": [["La", "2a", 0, 0, 0], ["Cu", "6b", 0, 0.5, 0.5], ["Co", "8c", 0.25, 0.25, 0.25], ["O", "24g", 0, 0.1766, 0.3113]], "relaxed_in": "r²SCAN+U (U = 2.3 eV on Co)", "starting_structure": "a calculated one from the Alexandria database"}, "values": {"refractive_index_at_long_wavelengths": 2.76, "electronic_permittivity": 7.6, "refractive_index_at_589_nm": 3.12, "abbe_number": null, "onset_of_direct_absorption_at_1_per_μm_eV": 2.21, "onset_above_band_gap_eV": 0.07, "onset_of_direct_absorption_at_10_per_μm_eV": 2.74, "direct_absorption_at_589_nm_per_μm": 0, "efficiency_of_an_ideal_solar_cell_0.5_μm_thick_by_direct_absorption_percent": 17.7}, "ground_state": {"method": "r²SCAN+U", "program": "dft", "energy_above_hull_meV_per_atom": 15, "magnetic_order": "none"}, "notes_on_the_results": {"notes": ["The shift to HSE06's gap, of 1.27 eV, is probably set by d or f levels. It would then be false for the other transitions, and this spectrum far from the real one.", "Every transition is moved up by 1.27 eV, which makes the least direct gap 2.15 eV, as in HSE06. The band gap in HSE06 is 2.13 eV, and without phonons nothing is absorbed between the two.", "The transition across r²SCAN+U's least direct gap, at Γ, is forbidden or nearly so: its Kane energy 2|p|²/m is under 0.01 eV. The first transition at that point whose mean Kane energy is 1 eV or more lies 1.47 eV higher.", "Up to 9 eV, the mean ε₂, smoothed, has peaks of 4.6 at 3.0 eV, 8.9 at 3.6 eV, 13 at 4.9 eV and 4.8 at 7.4 eV.", "The index rises by 0.3314 from 656 to 486 nm, for an Abbe number of 6.4, which doesn't count, since the crystal absorbs at or near those wavelengths.", "Sunlight (AM1.5G) offers 11.8 mA/cm² above the band gap of 2.13 eV, of which a film 500 nm thick on a mirror, with no reflection at its front, absorbs 10.5. With only the radiative loss of a perfect absorber with that gap, a film's efficiency would be 17.7%. That is as uncertain as the absorption near the edge.", "The shift exceeds the gap that it corrects, so the strength of the absorption near the edge is uncertain. r²SCAN+U misplaces the f levels of La, so the transitions from or to them are unreliable.", "If this gap lies between the filled and the empty d levels of Co, HSE06 may overstate it, since in pyrite it sets such levels over 1 eV farther apart than GW does (Zhang and Jiang, 2021, Front. Chem. 9, 747972). The onsets would then be too high, and the index too low."], "on_the_method": {"known_error": "In our test on pyrite, in which so large a shift was set by d levels, this method put the edge of absorption over 1 eV too high."}}, "run_times": {"this_property": ["HSE06 single point with band energies (20 atoms, 108 k-points, bands at 6 k-points): 73 s on 16 vCPUs (AMD EPYC).", "r²SCAN+U single point with independent-particle optics, 2 runs (20 atoms, 6×6×6 k-mesh): 66 s (1 k-point for the optics, 57 empty bands) and 16 min (79 empty bands) on 4 vCPUs (AMD EPYC).", "Together these used 87 vCPU-minutes."]}}